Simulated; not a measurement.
{"formula": "CrCo3", "space_group": "I4/mmm", "property": "magnetic ordering temperature, exchange couplings and magnons", "method": {"name": "r²SCAN linear response, with a classical Monte Carlo", "program": "The DFT code and UppASD 6.0.2"}, "notes": ["The spins are turned slightly, with all the electrons free to relax, and the energy is mapped on E = −Σ J e·e over pairs of unit vectors, so a positive J favours parallel spins.", "In a ferrimagnet the Curie–Weiss temperature describes only the susceptibility far above the transition, and says little about the transition itself.", "The Curie–Weiss temperature is much rougher than an ordering temperature, and can have the wrong sign where couplings compete.", "A coupling's neighbours are the number of such pairs that an atom of its first site has, on average.", "An element's sites are numbered as they come in the structure.", "The remaining notes are on the crystal's structure and ground state.", "r²SCAN puts the magnetic metals Cr, Fe and Co too low in energy beside many of their compounds, so one that has been made can seem unstable, most of all where that element is among its competing phases.", "r²SCAN can give a metal moments that are too large, or that the real one lacks, and can choose the wrong order."], "caution": "The crystal's structure or ground state is in some doubt; see the notes after the results.", "values": {"curie_temperature_K": 1180, "mean_field_temperature_K": 1450, "curie_weiss_temperature_K": -71, "model_keeps_the_order": true, "magnon_bandwidth_meV": 728, "spin_wave_stiffness_meV_Å2": 2550, "exchange_stiffness_pJ_per_m": 29, "mean_spins_with_what_they_induce_μB": {"Cr": 3.0, "Co1": 1.33, "Co2": 1.52, "Co3": 1.43}, "chief_couplings": [{"pair": "Co1–Co3", "distance_Å": 2.49, "neighbours": 4, "spins": "parallel", "J_meV": 26.0}, {"pair": "Cr–Co2", "distance_Å": 2.5, "neighbours": 4, "spins": "opposed", "J_meV": -38.3}, {"pair": "Cr–Co3", "distance_Å": 2.5, "neighbours": 4, "spins": "opposed", "J_meV": -9.8}, {"pair": "Cr–Co3", "distance_Å": 3.58, "neighbours": 1, "spins": "opposed", "J_meV": 33.6}, {"pair": "Co1–Co1", "distance_Å": 2.5, "neighbours": 4, "spins": "parallel", "J_meV": 25.7}, {"pair": "Co2–Co2", "distance_Å": 2.5, "neighbours": 4, "spins": "parallel", "J_meV": 22.3}, {"pair": "Cr–Co1", "distance_Å": 2.52, "neighbours": 4, "spins": "opposed", "J_meV": -15.0}, {"pair": "Cr–Co1", "distance_Å": 4.34, "neighbours": 8, "spins": "opposed", "J_meV": -7.5}, {"pair": "Co2–Co3", "distance_Å": 2.53, "neighbours": 4, "spins": "parallel", "J_meV": 40.7}]}, "structure": {"cell": {"a": 3.537, "c": 14.248}, "sites": [["Cr", "4e", 0, 0, 0.1258], ["Co", "4c", 0, 0.5, 0], ["Co", "4d", 0, 0.5, 0.25], ["Co", "4e", 0, 0, 0.3773]], "relaxed_in": "r²SCAN", "starting_structure": "a calculated one from the Alexandria database"}, "ground_state": {"method": "r²SCAN", "program": "dft", "energy_above_hull_meV_per_atom": 173, "magnetic_order": "ferrimagnetic"}, "notes_on_the_results": {"notes": ["In this calculation it is a metal.", "All of one atom's couplings add up to: Cr +411, Co1 +343, Co2 +398, Co3 +335 meV. In such a sum each counts as positive where it favours this order. The model fades them out between 12 and 24 Å, and each sum is of the faded ones, though the chief couplings are given whole. In the model, parallel spins lie 157 meV per spin above this order, with the structure held.", "In the model this order is stable against every small turn, so no spiral, canting or other order lies lower.", "The magnons are from linear spin-wave theory without anisotropy. Their stiffness is the geometric mean of three principal values that run from 1300 to 3600 meV Å². The higher magnons would be broadened by the electrons' spin flips.", "The response is on a k-mesh of 1,125 points, with a smearing of 0.1 eV.", "A metal's distant couplings converge slowly. In our test on 142 metals of up to 16 atoms, by the force theorem, a k-mesh 1.5 times as fine, with the couplings faded out by 36 Å, changed the mean-field temperature by a median 1%. It changed those stiffnesses and magnon speeds that we would give as values by a median 3%, and one in ten by over 14%, and it reversed the order's stability against small turns in 9 of the metals.", "The remaining notes are on the crystal's structure and ground state.", "Another structure of this formula, one from the Materials Project in space group P6_3/mmc, lies 33 meV per atom below the crystal."]}, "run_times": {"this_property": ["r²SCAN single point (8 atoms, 243 k-points, spin-polarised, light settings): 7 s on 4 vCPUs (Intel Xeon).", "r²SCAN single point with exchange couplings (8 atoms, 1,125 k-points, spin-polarised): 18 min on 4 vCPUs (Intel Xeon).", "UppASD, classical Heisenberg Monte Carlo temperature scan with the model's ground state and spin waves (8 spins and 20,944 couplings per cell, supercells of some thousands of spins): 28 min on 4 vCPUs (AMD EPYC).", "Together these used 3.1 vCPU-hours."]}}